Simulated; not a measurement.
{"reaction": "[MoO(H₂O)₅]²⁺ + H⁺ + e⁻ ⇌ [Mo(OH)(H₂O)₅]²⁺", "what": "Reduction of Mo(IV) with only water's ligands, at a net charge of +2, to Mo(III), with a proton for each electron", "about": "An equilibrium in water at 25 °C and infinite dilution, of the sort that decides what wet etches, cleans and polishes dissolve and keep in solution. A complex here has one central atom, and is given in its lowest form found, with whatever number of bound waters that has. Ions and ligands are crossed to fill series, so many of these species would really precipitate, polymerise or react further, or form too slowly to be seen, and none of that is considered.", "series": ["Reduction of M(IV) with only water's ligands, at a net charge of +2, to M(III), with a proton for each electron", "Reduction of Mo(IV) with only water's ligands, at a net charge of q, to Mo(III), with a proton for each electron"], "method": {"solvent": "There are two models of the water, both inside a continuum. The fuller one gives each solute 12 explicit outer waters, beyond any that are bound to its centre. The other has no outer waters. The continuum has no hydrogen bonds, and hydrates small or highly charged ions too weakly, so without outer waters a reaction that neutralises charge is often too favourable by many powers of ten.", "structures": "The learned potential OrbMol-v2, with a cheap continuum and corrections from DFT, searched the number of bound waters, the donors, the protons' places, the shape and the conformation. The lowest forms were then relaxed in B3LYP-D4 by PySCF, in C-PCM water with SMD's radii, with def2-SVP on H to F, def2-TZVP on heavier atoms (less the main groups' f functions), and diffuse functions on N, chalcogens and halogens. They were ranked by their free energy in ωB97M-V, the main method, less 8 kJ/mol for each bound water, which is our estimate of its gain from outer waters. The lowest was given outer waters, as were any close second and any likely form with one or two more bound waters, which may last only among outer ones. The lowest of those was then taken, by that method and the potential's vibrations, or by DFT's own where those were in doubt. It's used in every method. The model with no outer waters uses the form from which that cluster was begun, which needn't be its own lowest. Except under its clusters, a species is described below as it is with no outer waters.", "outer_waters": "The learned potential searched about 250 arrangements of the outer waters on that form, and B3LYP-D4 relaxed the whole of the likeliest cluster in which the solute keeps its protons and ligands. Its vibrations are from one-sided differences of DFT's forces, less the potential's estimate of their anharmonic error. A solute X has the chemical potential of X(H₂O)₁₂, less that of (H₂O)₁₂ at a twelfth of the liquid's concentration. One minimum so stands for the liquid's many arrangements. Bound waters may come off as it relaxes, which leaves more than 12 outer ones, and those further ones are subtracted at water's own chemical potential. The solute's conformation isn't searched again among the waters, so it may keep an inner hydrogen bond that they would really open. A free ligand, or an ion with only water's ligands, usually has the mean of two or three independent searches. Any CCSD(T) value with outer waters is ωB97M-V's, plus what CCSD(T) changes in the reaction without them, in which each proton is for this counted as H₃O⁺ less H₂O. There is none if a species has another form among the waters.", "free_energies": "All methods share the terms for nuclear motion: a rigid rotor with B3LYP-D4's unscaled harmonic vibrations, from differences of its forces, with Grimme's free-rotor entropy for modes under about 100 cm⁻¹. Small imaginary wavenumbers, which waters' nearly free turns often give, count as real. The terms include the spin's multiplicity and the symmetry number, which for a complex and its clusters is that of its donors on the nearest ideal polyhedron, halved if it's chiral and its ligand isn't. A linear complex has the whole molecule's, if that is larger. Other forms, conformers and orbital degeneracy aren't counted. Solutes are at 1 mol/L, and water is the pure liquid.", "stand_ins": "So it searched again, with a closed-shell element standing in for the centre, for the outer waters of [MoO(H₂O)₅]²⁺, and for the outer waters of [Mo(OH)(H₂O)₅]²⁺. DFT relaxed both results with the real element, and the second was taken if it was clearly lower or a new form.", "energies": "Final energies are single points by PySCF, in the def2-TZVPD basis with density fitting, in SMD's continuum of water at 25 °C, with SMD18's radii for Br and I and at least 2 Å for each metal. Elements past Kr have def2's scalar-relativistic core potentials, and there is no other relativity, no spin–orbit coupling and no counterpoise correction. The second continuum is C-PCM, with 1.2 times the van der Waals radii (1.32 Å for H, and at least 2.4 Å for metals) and no surface tensions. The values in a vacuum are on the same structures. There most ions with two or more negative charges don't bind their last electrons, which only the basis holds in. Open shells are unrestricted. Several fillings of the centre's open shell were tried where its levels lie close.", "water": "With outer waters, a water molecule's chemical potential is the step from (H₂O)₁₂ to (H₂O)₁₃, by the means of about 16 searches of each. Without them, it's that of one molecule in the continuum, at 55.34 mol/L.", "electrons": "The electron is at the standard hydrogen electrode, with H₂ gas at 1 bar calculated in the same method.", "properties": "Charges, spins and Wiberg's bond orders are of ωB97M-V's orbitals in SMD, in intrinsic atomic orbitals that are built on the free atoms' Hartree–Fock orbitals. The frontier levels are that calculation's too, where the lowest empty one is often a diffuse state, and the dipole is about the centre of mass.", "tests": "Of 464 species that were searched again with twice the starts, 13 came out over 14 kJ/mol lower with outer waters, which is 2.5 powers of ten in a constant, and 13 as much higher. The largest fall was 25 kJ/mol. Of 925 searches of outer waters on ions that had several, 1 ended over 25 kJ/mol above their middle one, or the lower of two. Such a stray is left out, but wouldn't be noticed in a complex with a ligand, which nearly always has only one. In 189 reactions with no outer waters, ωB97M-V/def2-QZVPPD was 2.9 kJ/mol from the main method on average (4.2% of their free energies' mean size). In 189 reactions with no outer waters, ωB97M-V by Psi4 was 0.9 kJ/mol from the main method on average (1.3% of their free energies' mean size).", "runs": "The runs below include those on rival forms, whose warnings needn't apply to the forms that are used."}, "doubts": ["Some of these results are doubtful; see the notes after them."], "results": [{"model": "with 12 outer waters", "equation": "[MoO(H₂O)₅]²⁺ + H⁺ + e⁻ ⇌ [Mo(OH)(H₂O)₅]²⁺", "known_error": "Against 76 potentials that were measured, or follow from measured constants, ωB97M-V's values with 12 outer waters were 0.20 V off on average (34% of their mean size), with a mean error of +0.12. The other methods' average misses were: PBE0-D3(BJ) 0.19, r²SCAN-D4 0.31, CCSD(T) 0.08 (on 12). Between like-charged cases that differ only in the ion or the ligand, the 104 changes were off by 35% of their measured mean size, and 96% of the 83 of 0.2 V or more had the right sign. Within one oxidation state, the 46 changes were off by 14% of their measured mean size, and 100% of the 35 of 0.2 V or more had the right sign. The check of ωB97M-V, whose marks were 0.3 V, 50% and 85%, was passed. For the 7 with this case's charges, the mean error was +0.11, with a standard deviation of 0.21. For the 47 with only water's ligands, the mean error was +0.14, with a standard deviation of 0.27. Too few have this ion to give an error for those.", "scatter": "Independent searches of one solute's outer waters scatter by about 6 kJ/mol, which here is a standard deviation of about 0.05 in the value.", "standard potential against the hydrogen electrode, in V": {"ωB97M-V": 0.22, "PBE0-D3(BJ)": 0.43, "r²SCAN-D4": 0.29}, "agreement": "The 3 methods agree in sign, and span 0.21, or 95% of ωB97M-V's value. They share the structures and the model of the water, whose errors aren't in that spread."}, {"model": "with no outer waters", "equation": "[MoO(H₂O)₅]²⁺ + H⁺ + e⁻ ⇌ [Mo(OH)(H₂O)₅]²⁺", "known_error": "Against 76 potentials that were measured, or follow from measured constants, ωB97M-V's values with no outer waters were 0.47 V off on average (83% of their mean size), with a mean error of +0.43. The other methods' average misses were: PBE0-D3(BJ) 0.36, r²SCAN-D4 0.27, LC-ωPBE-D3(BJ) 0.44, CCSD(T) 0.29 (on 12). Between like-charged cases that differ only in the ion or the ligand, the 104 changes were off by 29% of their measured mean size, and 99% of the 83 of 0.2 V or more had the right sign. Within one oxidation state, the 46 changes were off by 18% of their measured mean size, and 100% of the 35 of 0.2 V or more had the right sign. The check of ωB97M-V, whose marks were 0.3 V, 50% and 85%, was missed. For the 7 with this case's charges, the mean error was +0.40, with a standard deviation of 0.06. For the 47 with only water's ligands, the mean error was +0.43, with a standard deviation of 0.37. Too few have this ion to give an error for those.", "standard potential against the hydrogen electrode, in V": {"ωB97M-V": -0.01, "PBE0-D3(BJ)": 0.11, "r²SCAN-D4": -0.02, "LC-ωPBE-D3(BJ)": 0.25}, "agreement": "The 4 methods differ in sign, and span 0.27. They share the structures and the model of the water, whose errors aren't in that spread.", "in_another_continuum": {"ωB97M-V in C-PCM": 0.0}}], "change_per_unit_of_pH_V": -0.059, "free_energy's_parts_kJ_per_mol, with H₂ as the reductant": {"ωB97M-V energy in a vacuum": -68.6, "ωB97M-V SMD solvation": 57.2, "B3LYP-D4 nuclear motion, with spin and symmetry": 12.5, "total with no outer waters": 1.1, "ωB97M-V change to the model with outer waters": -22.1, "total with 12 outer waters": -21.0}, "species": [{"species": "[MoO(H₂O)₅]²⁺", "spin": "singlet", "spins_tried": ["triplet", "singlet"], "coordination_number": 6, "shape": "distorted octahedral", "opposite_each_other": ["H₂O and H₂O", "H₂O and H₂O", "H₂O and O"], "bonds_to_the_centre": [{"donor": "O", "B3LYP-D4_lengths_Å": [1.669], "ωB97M-V_bond_orders": [2.06]}, {"donor": "H₂O", "B3LYP-D4_lengths_Å": [2.109, 2.109, 2.117, 2.119, 2.362], "ωB97M-V_bond_orders": [0.37, 0.37, 0.37, 0.36, 0.18]}], "ωB97M-V_charges_e": {"Mo": 1.48, "H₂O, on average": 0.21, "O": -0.52}, "most_positive_proton": {"on": "O", "ωB97M-V_charge_e": 0.449, "B3LYP-D4_bond_length_Å": 0.973}, "ωB97M-V_levels_eV": {"highest filled": -8.627, "lowest empty": 0.321}, "ωB97M-V_dipole_D": 14.2, "ωB97M-V_SMD_solvation_energy_kJ_per_mol": -1026.8, "B3LYP-D4_zero_point_energy_kJ_per_mol": 335.9, "symmetry_number": 4, "searched": {"relaxations by the learned potential": 660, "constitutions ranked by DFT": 28, "forms that DFT began to relax": 23}, "other_forms": [{"form": "[Mo(OH)₂(H₂O)₄]²⁺", "spin": "triplet", "shape": "octahedral", "donors": {"H₂O": 4, "OH": 2}, "free_energy_above_it_with_no_outer_waters_kJ_per_mol": {"ωB97M-V": 27.3, "PBE0-D3(BJ)": 6.1, "r²SCAN-D4": -10.5, "LC-ωPBE-D3(BJ)": 8.5}}], "B3LYP-D4_harmonic_wavenumbers_cm⁻¹": "60 106 113 135 140 157 180 184 228 233 240 252 267 276 289 307 326 328 342 354 419 435 438 442 510 657 696 725 730 1012 1576 1589 1591 1596 1601 3716 3718 3718 3721 3747 3790 3794 3794 3798 3824", "B3LYP-D4_atoms_Å": "Mo 0.000 0.000 0.000; O -0.952 -1.802 0.540; O 0.582 1.635 -1.198; O -1.821 1.005 0.403; O 1.503 -1.145 -0.955; O -1.130 -0.524 -2.007; O 0.801 0.361 1.419; H -2.071 1.828 -0.052; H 2.006 -0.807 -1.715; H -1.261 0.198 -2.644; H -0.656 -2.672 0.222; H -0.015 2.374 -1.409; H -1.904 -1.858 0.730; H 1.429 -2.110 -1.054; H 1.229 1.557 -1.920; H -1.988 -0.974 -1.938; H -2.639 0.519 0.606", "its_clusters_with_outer_waters": [{"hydrogen_bonds_given_to_the_outer_waters": 10, "hydrogen_bonds_taken_from_them": 1, "ωB97M-V_charge_on_them_e": 0.65, "B3LYP-D4_bonds_to_the_centre_Å": {"O": [1.677], "H₂O": [2.113, 2.118, 2.12, 2.122, 2.43]}, "ωB97M-V_chemical_potential_less_that_with_no_outer_waters_kJ_per_mol": -46.0}, {"hydrogen_bonds_given_to_the_outer_waters": 10, "hydrogen_bonds_taken_from_them": 1, "ωB97M-V_charge_on_them_e": 0.72, "B3LYP-D4_bonds_to_the_centre_Å": {"O": [1.68], "H₂O": [2.111, 2.119, 2.123, 2.124, 2.39]}, "ωB97M-V_chemical_potential_less_that_with_no_outer_waters_kJ_per_mol": -48.3}, {"hydrogen_bonds_given_to_the_outer_waters": 9, "hydrogen_bonds_taken_from_them": 1, "ωB97M-V_charge_on_them_e": 0.66, "B3LYP-D4_bonds_to_the_centre_Å": {"O": [1.679], "H₂O": [2.111, 2.119, 2.124, 2.131, 2.396]}, "ωB97M-V_chemical_potential_less_that_with_no_outer_waters_kJ_per_mol": -40.1}], "the_first_cluster's_B3LYP-D4_atoms_Å": "Mo 0.000 0.000 0.000; O -0.920 -1.741 0.792; O 0.303 1.579 -1.372; O -1.646 1.100 0.759; O 1.069 -1.260 -1.325; O -1.679 -0.480 -1.689; O 1.157 0.315 1.173; H -1.930 1.864 0.194; H 1.294 -0.877 -2.208; H -2.424 0.151 -1.705; H -0.788 -2.556 0.243; H -0.471 2.198 -1.480; H -1.884 -1.624 1.009; H 0.702 -2.179 -1.422; H 0.685 1.333 -2.251; H -2.093 -1.366 -1.640; H -2.434 0.537 0.998; O -3.393 -0.837 1.239; H -3.934 -0.935 2.059; H -4.003 -0.940 0.465; O -4.876 -1.089 -1.050; H -4.627 -0.268 -1.528; H -4.333 -1.781 -1.476; O 1.351 0.317 -3.509; H 0.577 0.063 -4.067; H 2.085 0.522 -4.108; O -1.979 2.900 -1.193; H -2.159 3.872 -1.199; H -2.701 2.456 -1.695; O -1.093 -0.463 -4.406; H -1.112 -1.372 -4.745; H -1.286 -0.540 -3.442; O -3.939 1.292 -2.314; H -3.829 1.188 -3.298; H -4.738 1.828 -2.194; O -3.409 0.959 -4.942; H -2.587 0.416 -4.867; H -4.043 0.398 -5.412; O -4.797 -1.076 3.590; H -5.563 -0.482 3.647; H -5.166 -1.961 3.740; O -2.917 -3.025 -2.051; H -3.342 -3.768 -1.592; H -3.077 -3.188 -2.995; O -2.365 5.610 -1.138; H -2.384 6.025 -2.015; H -3.200 5.881 -0.724; O -0.296 -3.526 -1.108; H -0.006 -4.468 -1.034; H -1.143 -3.513 -1.600; O 0.608 -6.087 -0.820; H -0.016 -6.683 -0.375; H 0.817 -6.535 -1.656"}, {"species": "[Mo(OH)(H₂O)₅]²⁺", "spin": "quartet", "spins_tried": ["quartet"], "ωB97M-V_⟨S²⟩": 3.758, "coordination_number": 6, "shape": "octahedral", "opposite_each_other": ["H₂O and H₂O", "H₂O and H₂O", "H₂O and OH"], "bonds_to_the_centre": [{"donor": "OH", "B3LYP-D4_lengths_Å": [1.993], "ωB97M-V_bond_orders": [0.71]}, {"donor": "H₂O", "B3LYP-D4_lengths_Å": [2.157, 2.16, 2.16, 2.161, 2.222], "ωB97M-V_bond_orders": [0.35, 0.34, 0.35, 0.35, 0.27]}], "ωB97M-V_charges_e": {"Mo": 1.53, "H₂O, on average": 0.2, "OH": -0.54}, "ωB97M-V_spin_on_the_centre": 2.83, "most_positive_proton": {"on": "O", "ωB97M-V_charge_e": 0.448, "B3LYP-D4_bond_length_Å": 0.973}, "ωB97M-V_levels_eV": {"highest filled": -8.448, "lowest empty": 0.31}, "ωB97M-V_dipole_D": 10.19, "ωB97M-V_SMD_solvation_energy_kJ_per_mol": -969.6, "B3LYP-D4_zero_point_energy_kJ_per_mol": 357.2, "symmetry_number": 4, "searched": {"relaxations by the learned potential": 264, "constitutions ranked by DFT": 4, "forms that DFT began to relax": 5}, "B3LYP-D4_harmonic_wavenumbers_cm⁻¹": "51 86 92 105 107 116 120 124 132 136 137 144 159 170 175 347 371 386 388 393 404 430 435 448 453 561 608 642 655 671 675 737 1575 1577 1582 1582 1584 3717 3718 3720 3722 3732 3779 3791 3791 3792 3793 3804", "B3LYP-D4_atoms_Å": "Mo 0.000 0.000 0.000; O -1.653 -1.345 0.351; O -0.272 0.894 2.016; O 0.295 -0.698 -1.843; O 1.309 -1.500 0.829; O -1.429 1.437 -0.750; O 1.629 1.376 -0.345; H -1.574 -1.972 1.091; H -0.928 0.481 2.604; H -0.198 -1.503 -2.064; H -1.413 1.612 -1.707; H 1.978 -1.882 0.234; H 2.260 1.138 -1.048; H -2.541 -0.950 0.416; H 0.517 1.050 2.562; H 2.162 1.649 0.422; H 1.765 -1.296 1.664; H -1.467 2.305 -0.310", "its_clusters_with_outer_waters": [{"hydrogen_bonds_given_to_the_outer_waters": 11, "hydrogen_bonds_taken_from_them": 5, "ωB97M-V_charge_on_them_e": 0.6, "B3LYP-D4_bonds_to_the_centre_Å": {"OH": [2.058], "H₂O": [2.135, 2.154, 2.161, 2.173, 2.179]}, "ωB97M-V_chemical_potential_less_that_with_no_outer_waters_kJ_per_mol": -67.9}, {"hydrogen_bonds_given_to_the_outer_waters": 10, "hydrogen_bonds_taken_from_them": 4, "ωB97M-V_charge_on_them_e": 0.6, "B3LYP-D4_bonds_to_the_centre_Å": {"OH": [2.06], "H₂O": [2.134, 2.153, 2.157, 2.157, 2.198]}, "ωB97M-V_chemical_potential_less_that_with_no_outer_waters_kJ_per_mol": -65.2}, {"hydrogen_bonds_given_to_the_outer_waters": 10, "hydrogen_bonds_taken_from_them": 4, "ωB97M-V_charge_on_them_e": 0.6, "B3LYP-D4_bonds_to_the_centre_Å": {"OH": [2.071], "H₂O": [2.139, 2.153, 2.16, 2.16, 2.168]}, "ωB97M-V_chemical_potential_less_that_with_no_outer_waters_kJ_per_mol": -67.7}], "the_first_cluster's_B3LYP-D4_atoms_Å": "Mo 0.000 0.000 0.000; O -1.752 -1.273 -0.235; O -0.676 0.366 2.033; O 0.624 -0.317 -1.935; O 1.189 -1.692 0.629; O -1.283 1.653 -0.510; O 1.761 1.184 0.235; H -1.670 -2.104 0.302; H -0.618 -0.360 2.706; H -0.070 -0.713 -2.490; H -1.541 1.745 -1.474; H 1.868 -1.926 -0.065; H 1.818 2.051 -0.253; H -2.578 -0.794 0.061; H -0.435 1.227 2.462; H 2.087 1.334 1.164; H 1.661 -1.550 1.511; H -1.004 2.549 -0.171; O 0.854 2.011 -3.254; H 0.853 1.131 -2.779; H -0.100 2.167 -3.394; O -1.984 -1.068 -3.036; H -2.084 -1.331 -2.097; H -2.512 -1.694 -3.553; O 2.186 -1.264 3.020; H 1.335 -1.442 3.472; H 2.295 -0.287 3.050; O -1.993 1.668 -3.068; H -2.854 2.062 -3.274; H -2.106 0.691 -3.172; O -0.504 -1.784 3.648; H -1.077 -1.894 4.422; H -0.778 -2.468 2.996; O -0.329 3.947 0.467; H -0.806 4.779 0.328; H 0.464 3.972 -0.125; O -3.703 0.435 0.346; H -3.013 1.112 0.188; H -3.931 0.520 1.285; O 0.063 2.801 2.925; H -0.387 3.268 3.644; H -0.078 3.337 2.105; O 1.735 3.443 -1.191; H 2.553 3.919 -1.399; H 1.424 3.009 -2.039; O 2.443 1.506 2.799; H 1.670 2.076 3.025; H 3.237 2.004 3.047; O -0.947 -3.286 1.360; H -1.015 -4.243 1.218; H -0.051 -3.020 1.057; O 2.700 -1.935 -1.551; H 2.605 -2.769 -2.036; H 1.959 -1.346 -1.878"}], "notes_on_the_results": {"doubts": ["[MoO(H₂O)₅]²⁺: In a cluster with outer waters: It has an imaginary wavenumber of 143i cm⁻¹, which was counted as real, so it may not be a minimum."]}, "run_times": ["a search by a learned potential (OrbMol-v2, with a cheap continuum), with single points by B3LYP-D4 in C-PCM water in PySCF, 4 runs (3 to 20 atoms): 18 to 316 s each on 8 vCPUs (AMD EPYC).", "relaxation of the likeliest forms by B3LYP-D4 in C-PCM water, in PySCF, 5 runs (17 to 20 atoms): 394 to 682 s each on 8 vCPUs (AMD EPYC, Intel Xeon).", "a search by a learned potential (OrbMol-v2, with a cheap continuum), with single points and forces by B3LYP-D4 in C-PCM water in PySCF, 4 runs (18 to 20 atoms): 161 to 366 s each on 8 vCPUs (AMD EPYC, Intel Xeon).", "relaxation of the likeliest forms by B3LYP-D4 in C-PCM water, in PySCF (3 atoms): 17 s on 4 vCPUs (AMD EPYC).", "vibrations by B3LYP-D4 in C-PCM water, in PySCF, 2 runs (2 to 3 atoms): 5 to 7 s each on 4 vCPUs (AMD EPYC).", "def2-TZVPD single points in PySCF, in four functionals in SMD water, and in ωB97M-V also in C-PCM and a vacuum, 12 runs (2 to 18 atoms): 5 to 659 s each on 4 vCPUs (AMD EPYC, Intel Xeon).", "vibrations by B3LYP-D4 in C-PCM water, in PySCF, 3 runs (17 to 18 atoms): 208 to 411 s each on 16 vCPUs (AMD EPYC).", "a search of outer waters by a learned potential (OrbMol-v2, with a cheap continuum), 6 runs (53 to 54 atoms): 554 to 1,536 s each on 32 vCPUs (AMD EPYC, Intel Xeon).", "relaxation with outer waters by B3LYP-D4 in C-PCM water, in PySCF, 12 runs (53 to 54 atoms): 798 to 1,459 s each on 16 vCPUs (AMD EPYC, Intel Xeon).", "a search of outer waters by a learned potential (OrbMol-v2, with a cheap continuum), with a closed-shell stand-in for the centre, 6 runs (53 to 54 atoms): 849 to 2,585 s each on 32 vCPUs (AMD EPYC, Intel Xeon).", "vibrations with outer waters by B3LYP-D4 in C-PCM water, in PySCF, 15 runs (53 to 54 atoms): 1,347 to 2,127 s each on 32 vCPUs (AMD EPYC, Intel Xeon).", "def2-TZVPD single points in PySCF, in three functionals in SMD water, 6 runs (53 to 54 atoms): 1,259 to 1,626 s each on 16 vCPUs (AMD EPYC, Intel Xeon).", "relaxation by B3LYP-D4 in C-PCM water, in PySCF (2 atoms): 17 s on 4 vCPUs (AMD EPYC)."]}